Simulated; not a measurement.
{"formula": "K3Tl4AgCl8", "space_group": "R-3m", "property": "Bader charges", "method": {"name": "r²SCAN+rVV10, with Bader's analysis of the density", "program": "our DFT code", "known_error": "In our tests on over 100 crystals, our DFT code's and VASP's mean charges of an element differed by 0.01 e in the median, and by about 0.3 e at most, in perchlorates, where our DFT code's match a calculation with all the electrons."}, "notes": ["A Bader charge is not an oxidation state: in a salt it's usually smaller, and in an alloy it also counts how the atoms share the space.", "Our own script averages the atoms' charges, and gives any maximum of the density on a bond between two like atoms of a non-metal or metalloid to those atoms.", "The values leave out spin–orbit coupling.", "The remaining notes are on the crystal's structure and ground state.", "r²SCAN+rVV10 puts Cu's and Ag's filled d levels too high, so such a compound's gap is typically 1 to 2 eV too narrow, and can close.", "With spin–orbit coupling a gap in r²SCAN+rVV10 is usually too narrow, so it needn't be nearer the real one than the gap without."], "values": {"mean_charges_e": {"K": 0.84, "Tl": 0.72, "Ag": 0.63, "Cl": -0.75}, "mean_basin_volumes_Å3": {"K": 20.3, "Tl": 32.0, "Ag": 21.9, "Cl": 33.0}}, "structure": {"cell": {"a": 8.645, "c": 22.007}, "sites": [["K", "9d", 0.5, 0, 0.5], ["Tl", "3a", 0, 0, 0], ["Tl", "9e", 0.5, 0, 0], ["Ag", "3b", 0, 0, 0.5], ["Cl", "6c", 0, 0, 0.2461], ["Cl", "18h", 0.1575, 0.8425, 0.5754]], "relaxed_in": "r²SCAN+rVV10", "starting_structure": "a calculated one from the Alexandria database"}, "ground_state": {"method": "r²SCAN+rVV10", "program": "our DFT code", "energy_above_hull_meV_per_atom": 43, "magnetic_order": "none"}, "notes_on_the_results": {"notes": ["The remaining notes are on the crystal's structure and ground state.", "The crystal's relaxation began in space group C2/m with 16 atoms in the primitive cell, and ended within 0.03 Å of the higher symmetry of space group R-3m."]}, "run_times": {"this_property": ["Our DFT code, r²SCAN+rVV10 single point with Bader charges (16 atoms, 100 k-points): 24 s on 16 vCPUs (Intel Xeon)."]}}